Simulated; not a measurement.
{"formula": "Na2TiSi4O11·2H2O", "space_group": "P2_1/c", "property": "band gap", "method": {"name": "HSE06, without phonons or spin–orbit coupling, but for the values that name the coupling", "program": "dft"}, "notes": ["Coordinates of k are in the reciprocal axes of the conventional cell."], "values": {"band_gap_eV": 5.26, "gap_type": "indirect, but nearly direct", "valence_top_at": "zone-boundary point k = (0, 0, 0.5)", "conduction_bottom_at": "zone-boundary point k = (0.5, 0.5, −0.5)", "least_direct_gap_eV": 5.27, "least_direct_gap_at": "zone-boundary point k = (0, 0.5, 0.5)", "band_gap_with_spin_orbit_eV": 5.26}, "structure": {"cell": {"a": 8.987, "b": 8.716, "c": 7.386, "beta": 113.07}, "sites": [["Na", "4e", 0.1956, 0.1904, 0.7138], ["Ti", "2a", 0, 0, 0], ["H", "4e", 0.3352, 0.1141, 0.1013], ["H", "4e", 0.4808, 0.2077, 0.0894], ["Si", "4e", 0.1604, 0.659, 0.1991], ["Si", "4e", 0.3144, 0.5582, 0.909], ["O", "2d", 0.5, 0, 0.5], ["O", "4e", 0.0226, 0.7224, 0.567], ["O", "4e", 0.1021, 0.5352, 0.318], ["O", "4e", 0.2106, 0.0383, 0.2159], ["O", "4e", 0.2368, 0.5504, 0.0742], ["O", "4e", 0.3143, 0.7396, 0.8501], ["O", "4e", 0.3636, 0.2021, 0.0399]], "relaxed_in": "r²SCAN", "starting_structure": "a measured one from the Crystallography Open Database"}, "ground_state": {"method": "r²SCAN", "program": "dft", "energy_above_hull_meV_per_atom": 0, "band_gap_eV": 3.88, "magnetic_order": "none"}, "notes_on_the_results": {"notes": ["Spin–orbit coupling doesn't change the gap in r²SCAN on this structure, and so is taken not to change HSE06's."], "on_the_method": {"known_error": "In our tests on 35 oxides of early transition metals to which it gave over 4 eV, HSE06's gap was always wider than the measured one, mostly an edge of absorption, by 1.0 eV on average."}}, "run_times": {"this_property": ["HSE06 single point with band energies (48 atoms, 12 k-points, bands at 7 k-points): 21 s on 16 vCPUs (AMD EPYC).", "r²SCAN+SOC single point with band energies (48 atoms, 20 k-points, with a search for the band edges over many further k-points): 47 s on 16 vCPUs (Intel Xeon).", "Together these used 18 vCPU-minutes.", "Of these, the runs added for a study of the band edges with spin–orbit coupling (methods run: r²SCAN+SOC) used 13 vCPU-minutes.", "A calculation may also rest on runs that weren't added for it."]}}